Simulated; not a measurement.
{"formula": "GeTe", "space_group": "Fm-3m", "property": "phonon-limited carrier mobility", "of": {"carriers": "electrons"}, "method": {"name": "An attempt at the iterated Boltzmann equation with all phonons and electron–phonon matrix elements in PBEsol at the structure given, dipoles and quadrupoles included, on bands that our own script fitted to HSE06's, with spin–orbit coupling in the bands but not in the permittivities", "program": "ABINIT 10.8.3, and our DFT code for HSE06's bands", "known_error": "In our tests it found imaginary phonons in several crystals that exist at 300 K, among them halides of silver and thallium, and cubic perovskites."}, "notes": ["The remaining notes are on the crystal's structure and ground state.", "A real form can lie above another if it is made at high pressure or temperature. DFT can also misrank two forms, as r²SCAN puts rutile above anatase, and hcp Co above bcc.", "With spin–orbit coupling a gap in r²SCAN+rVV10 is usually too narrow, so it needn't be nearer the real one than the gap without."], "caution": "Some of these results are doubtful; see the notes after them.", "values": {"drift_mobility_300K_cm2_per_V_s": null}, "structure": {"cell": {"a": 5.945}, "sites": [["Ge", "4a", 0, 0, 0], ["Te", "4b", 0.5, 0.5, 0.5]], "relaxed_in": "r²SCAN+rVV10", "starting_structure": "a calculated one from the Materials Project"}, "ground_state": {"method": "r²SCAN+rVV10", "program": "our DFT code", "energy_above_hull_meV_per_atom": 49, "magnetic_order": "none"}, "notes_on_the_results": {"notes": ["No value is given, since with spin–orbit coupling, PBEsol leaves only 0.11 eV between the valence and conduction states at the band edge, and may even have them in the wrong order, and since the crystal has imaginary phonons in PBEsol at this structure, which wasn't relaxed in PBEsol. The crystal may distort, or be held by its atoms' own motion, or PBEsol may be wrong at this structure.", "The run's numbers follow all the same, and may be far off. Its mobility at 300 K came out at 800 cm²/(V s). The imaginary phonons, which reach about 12i meV, are left out of the scattering. Real phonons near zero energy scatter too strongly, since nothing here stiffens them as the atoms' own motion would at 300 K.", "The electrons lie in four valleys at L.", "Averaged over the electrons at 300 K, their conductivity mass is 0.22 mₑ and their density-of-states mass, for all the valleys together, 0.32 mₑ. The mobility and that conductivity mass imply that they lose their momentum every 98 fs.", "With PBEsol's gap widened by 0.18 eV, and without spin–orbit coupling, the electronic permittivity is 93.9. The highest phonon has 20 meV.", "With a third as many wavevectors for the carriers, the mobility is 22% higher, so a finer mesh would probably lower it further.", "The remaining notes are on the crystal's structure and ground state.", "The crystal lies 49 meV per atom above another structure of this formula, one from Alexandria in space group R-3m, whose strongest bonds, judged by their lengths, form layers.", "In r²SCAN+rVV10, a gap as narrow as this crystal's is often half the real one, or less."]}, "run_times": {"this_property": ["ABINIT, PBEsol search for band valleys with its ground state (2 atoms, bands with spin–orbit coupling): 1.8 min on 32 vCPUs (Intel Xeon).", "ABINIT, PBEsol DFPT electron–phonon coupling with its ground state and iterative Boltzmann mobilities, completed despite an imaginary phonon (2 atoms, 4×4×4 q-mesh, k-meshes up to 64×64×64 near the band edge, bands with spin–orbit coupling): 21 min on 32 vCPUs (Intel Xeon)."]}}